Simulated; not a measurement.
{"material": "amorphous Zr₆₉Nb₁₉La₁₂ oxide", "family": "amorphous high-κ oxides", "design": {"base": "Zr", "second": "La", "second_percent": 12, "third": "Nb", "third_percent": 19, "fourth": null, "fourth_percent": 0, "nitrogen": 0}, "nominal_atomic_percent": {"La": 3.95, "Nb": 6.26, "O": 67.05, "Zr": 22.73}, "method": "The learned potential PET-MAD-S 1.6 cooled 6 melts of about 99 atoms (starting temperature 3400 to 3900 K) at 76 to 87 K/ps, with its pressure corrected to DFT's, to 45% of their starting temperature, and then to 300 K in a few ps. r²SCAN+rVV10 then relaxed each glass's atoms and volume at 0 K. Springs kept the hot anions from pairing. So fast a quench leaves more disorder than a real glass has, and the composition may really crystallise or unmix. VASP then calculated the cells in r²SCAN+rVV10 at one k-point, without spin. A cell counts as relaxed if no force is over 0.15 eV/Å. A learned potential proposes how the ions follow a strain or a field, and directions in which it slides are pinned. That can leave one cell's modulus a fifth too high. The moduli are Voigt's averages, an upper bound. Neighbours are counted within 1.32 times the cation's usual distance to its three nearest anions, and their means are over the cations. The mean bond length averages each kind of bond's median. The formation energy is from the elements' crystals and molecules, whose runs had their own cutoff and k-meshes, with no correction. The electrons' responses are plain r²SCAN's. The spectrum is of independent electrons on a finer mesh, with the empty bands raised by HSE06's shift. Tauc's line is fitted where α is 30,000 to 200,000 per cm, and no gap is given where it ends well below the cells' lowest transitions. The index is at 633 nm, from ε∞ in a finite field, with that spectrum's dispersion.", "check_against_measurements": {"summary": "Against measurements on dense films and bulk glasses of oxides and oxynitrides, this method's mean error, and its root-mean-square error in a change, were: density 1% low and 5% (45 cases); Young's modulus 18% low and 21% (29 cases); index 1% high and 3% (34 cases); dielectric constant κ 3% low and 37% (76 cases); Tauc gap 13% low and 23% (31 cases, and 1 with no value). Over amorphous materials of all sorts, they were 1% high and 2% for 50 bond lengths, and 1% high and 13% for 53 coordination numbers. No formation energy or thermal conductivity was compared.", "properties": {"density": {"bar": "met", "least_change_taken_as_resolved": "12%"}, "Young's modulus": {"bar": "missed, with an error in a change of 21% (23% among films), against a bar of 11% and 64% for predicting no change", "least_change_taken_as_resolved": "26%"}, "refractive index": {"bar": "missed, with an error in a change of 4.1% among films, against a bar of 3.5% and 19% for predicting no change", "least_change_taken_as_resolved": "7%"}, "dielectric constant κ": {"bar": "missed, with an error in a change of 37% (45% among films), against a bar of 15% and 90% for predicting no change", "least_change_taken_as_resolved": "57%"}, "Tauc gap": {"bar": "missed, with an error in a change of 23%, against a bar of 9% and 39% for predicting no change", "least_change_taken_as_resolved": "26%"}, "mean bond length": {"bar": "missed, with an error in a change of 2.7% among films, against a bar of 2% and 22% for predicting no change", "least_change_taken_as_resolved": "4%"}, "mean coordination number": {"bar": "missed, with an error in a change of 13% (15% among films), against a bar of 10% and 69% for predicting no change", "least_change_taken_as_resolved": "17%"}}}, "known_limit": "In the comparison with measurements, five of nine films with much La or Zr had a calculated κ of 1.6 to 1.8 times the measured one, though two of LaLuO₃ had a third too little. So a rise in κ that comes from adding either may not be real.", "density_g_per_cm3": {"mean": 5.498, "standard_error": 0.018, "cells": 6}, "youngs_modulus_gpa": {"mean": 119.875, "standard_error": 4.29, "cells": 5}, "refractive_index": {"mean": 2.184, "standard_error": 0.006, "cells": 4}, "static_dielectric_constant": {"mean": 25.441, "standard_error": 0.586, "cells": 4}, "tauc_gap_ev": {"mean": 4.625, "standard_error": 0.033, "cells": 4}, "mean_coordination": {"mean": 6.472, "standard_error": 0.042, "cells": 6}, "mean_bond_length_angstrom": {"mean": 2.157, "standard_error": 0.004, "cells": 6}, "formation_energy_ev_per_atom": {"mean": -3.527, "standard_error": 0.007, "cells": 6}, "reuss_lower_bound_on_youngs_modulus_gpa": 106.739, "neighbours": {"La": {"O": {"number": 7.87, "median_distance_angstrom": 2.536}}, "Nb": {"O": {"number": 5.703, "median_distance_angstrom": 1.979}}, "O": {"La": {"number": 0.456, "median_distance_angstrom": 2.536}, "Nb": {"number": 0.531, "median_distance_angstrom": 1.979}, "Zr": {"number": 2.191, "median_distance_angstrom": 2.122}}, "Zr": {"O": {"number": 6.444, "median_distance_angstrom": 2.122}}}, "spectrum": {"note": "Near and below the gap it includes the defect states that so fast a quench leaves.", "photon_energy_ev": [3.6, 4.1, 4.6, 5.1, 5.6, 6.1, 6.6, 7.1, 7.6], "epsilon_2": [0.0, 0.0, 0.027, 0.417, 1.566, 2.909, 4.301, 5.479, 5.795]}, "notes_on_the_results": {"remarks": ["Cell 4 gave no elastic constants. They came out unstable, which this method's noise can cause.", "HSE06's highest filled and lowest empty levels at Γ, which may be a defect's, lie 4.35, 4.61, 4.52, 4.35 eV apart in the cells. It puts the six levels on each side of the gap 1.10 eV further apart, on average, than r²SCAN does.", "Tauc's line is fitted to the cells' mean r²SCAN spectrum of independent electrons, raised by that much, where α is 30,000 to 200,000 cm⁻¹. α first reaches 10,000 cm⁻¹ at 4.80 eV and 100,000 cm⁻¹ at 5.40 eV.", "The cells' own indices are 2.194, 2.194, 2.174, 2.176, and those cells' mean density is 5.483 g/cm³."]}, "run_times": ["melt and quench on the learned potential PET-MAD-S 1.6 (with VASP's single points, to correct its pressure), 6 runs (97 to 100 atoms): 6,602 to 10,193 s each on 4 vCPUs (AMD EPYC).", "r²SCAN+rVV10 relaxation in VASP, 6 runs (97 to 100 atoms): 520 to 1,625 s each on 16 vCPUs (AMD EPYC, Intel Xeon).", "r²SCAN response to a field in VASP, 4 runs (97 to 100 atoms): 2,770 to 4,589 s each on 16 vCPUs (AMD EPYC).", "r²SCAN+rVV10 force constants in VASP, 4 runs (97 to 100 atoms): 830 to 1,659 s each on 16 vCPUs (AMD EPYC).", "r²SCAN+rVV10 elastic constants in VASP, 5 runs (97 to 100 atoms): 894 to 1,546 s each on 16 vCPUs (AMD EPYC, Intel Xeon).", "HSE06 levels in VASP, 4 runs (97 to 100 atoms): 388 to 1,054 s each on 16 vCPUs (AMD EPYC).", "r²SCAN optical spectrum in VASP, 4 runs (97 to 100 atoms): 786 to 2,616 s each on 16 vCPUs (AMD EPYC).", "r²SCAN+rVV10 elastic constants in VASP, with no result: 1,371 s on 16 vCPUs (AMD EPYC)."]}